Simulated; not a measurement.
{"material": "amorphous Si₀.₉Pr₀.₁O₁.₉₅ on GaN", "family": "amorphous insulators on GaN and silicon carbide", "design": {"channel": "GaN", "host": "Si", "guest": "Pr", "share": 0.1, "nitrogen": 0}, "what": "one periodic stack of amorphous Si₀.₉Pr₀.₁O₁.₉₅ and GaN(0001), with two interfaces", "formula": "Ga120Pr4H18N120O87Si36", "method": "Quenched from the melt with the learned potential PET-MAD, and partly relaxed in r²SCAN (our DFT code) with the channel's inner planes held. The barriers use this stack's line-up, HSE06 edges for the channel, and dielectric-dependent PBE0 edges for the vibrating glass. The channel is two mirrored halves, whose backs are capped with hydrogen and face each other across a gap.", "check_against_measurements": {"summary": "Barriers for holes were compared with 18 photoemission values from three groups, mostly of simple oxides on GaN. A change of insulator within one group's values was 0.63 eV off, against 1.03 eV for predicting no change, but among the metal oxides alone it was hardly better than predicting no change. Barriers for electrons failed the same check (1.6 eV off, no better than no change), and oxynitrides, the interface's own dipole and the other properties are unchecked.", "properties": {"barrier for holes": {"bar": "missed, with an error in a change of 0.63 eV, where 0.5 was allowed and predicting no change gives 1.03", "least_change_taken_as_resolved": "0.65 eV"}}, "failed": {"barrier for electrons": "an error in a change of 1.63 eV, against a bar of 0.50 and 1.60 for predicting no change"}}, "known_limit": "Against 12 measured cases on GaN and SiC, ten of this method's conduction edges were within about 0.8 eV, as often high as low. MgO's was about 3 eV too low, and that of an oxide of Al and Ti 1.5 eV too high. So a change in the barrier for electrons between insulators was no better than predicting none. Where our DFT code holds a lanthanide's 4f shell in the core, it uses pslibrary's PAW files with an added f projector. That projector was set by agreement with VASP, so a repeat in VASP isn't wholly independent.", "caveats": ["The learned potential treated Pr as La. DFT has Pr with its 4f shell in the core, so the edges leave out any 4f levels.", "By our own rule, a cell is partly crystallised if its cations' strongest Bragg peak is over half a perfect crystal's. Glassy ones have 0.15 to 0.4 of it, and some lie between.", "The hybrid's gaps of these glasses can miss those of real films by about 2 eV either way. Silica's is 9.9 eV against a measured 8.9 (Afanas'ev and Stesmans, 2000), and MgO's barriers on GaN are 2.3 eV for holes and 0.1 for electrons, against a measured 1.2 and 2.8 (Supardan and colleagues, 2019)."], "against_photoemission": "This very pair wasn't compared. In the check's SiO₂ on GaN, the barrier for holes is within 0.1 eV of the median of 2 series of measurements (whose values span 1.2 eV). This design may miss by another amount.", "quench_ps": 13.8, "partly_crystallised": false, "strongest_bragg_peak_of_the_cations": 0.245, "barriers_ev": {"electrons": 3.424, "holes": 2.294}, "r2scan_gap_at_one_k_point_ev": 2.059, "largest_force_left_ev_angstrom": 0.125, "structure_from_learned_potential": {"lattice_angstrom": [[9.567, 5.524, 0.0], [-9.567, 5.524, 0.0], [0.0, 0.0, 46.337]], "sites_fractional": [["Ga", 0.0057, 0.4944, 0.6072], ["Ga", 0.1708, 0.8306, 0.603], ["Ga", 0.0042, 1.0, 0.6039], ["Ga", 0.1717, 0.3315, 0.6049], ["Ga", 0.3376, 0.6718, 0.6056], ["Ga", 0.339, 0.1671, 0.6014], ["Ga", 0.5067, 0.4967, 0.6076], ["Ga", 0.6653, 0.8201, 0.6025], ["Ga", 0.5133, 0.9945, 0.6015], ["Ga", 0.6664, 0.3248, 0.6048], ["Ga", 0.8406, 0.6587, 0.6075], ["Ga", 0.8417, 0.1708, 0.6064], ["N", 0.1663, 0.6634, 0.5913], ["N", 0.3423, 0.9966, 0.5914], ["N", 0.1675, 0.1636, 0.5898], ["N", 0.3413, 0.5037, 0.5937], ["N", 0.504, 0.8282, 0.5887], ["N", 0.5048, 0.3325, 0.5905], ["N", 0.6756, 0.6582, 0.5918], ["N", 0.8346, 0.9963, 0.5935], ["N", 0.6743, 0.1639, 0.59], ["N", 0.8367, 0.492, 0.5928], ["N", 0.003, 0.8318, 0.5922], ["N", 0.0063, 0.3322, 0.5901], ["Ga", 0.1659, 0.6649, 0.5494], ["Ga", 0.3345, 0.9993, 0.5488], ["Ga", 0.1659, 0.1668, 0.5485], ["Ga", 0.3348, 0.5007, 0.5505], ["Ga", 0.4997, 0.8322, 0.5478], ["Ga", 0.5015, 0.3344, 0.549], ["Ga", 0.6678, 0.6641, 0.5497], ["Ga", 0.8335, 0.0007, 0.5499], ["Ga", 0.6686, 0.1673, 0.5487], ["Ga", 0.8343, 0.4989, 0.5504], ["Ga", 0.9994, 0.8325, 0.5495], ["Ga", 0.0005, 0.3336, 0.5493], ["N", 0.0, 0.5, 0.5357], ["N", 0.1667, 0.8333, 0.5357], ["N", 0.0, 0.0, 0.5357], ["N", 0.1667, 0.3333, 0.5357], ["N", 0.3333, 0.6667, 0.5357], ["N", 0.3333, 0.1667, 0.5357], ["N", 0.5, 0.5, 0.5357], ["N", 0.6667, 0.8333, 0.5357], ["N", 0.5, 0.0, 0.5357], ["N", 0.6667, 0.3333, 0.5357], ["N", 0.8333, 0.6667, 0.5357], ["N", 0.8333, 0.1667, 0.5357], ["Ga", 0.0, 0.5, 0.4934], ["Ga", 0.1667, 0.8333, 0.4934], ["Ga", 0.0, 0.0, 0.4934], ["Ga", 0.1667, 0.3333, 0.4934], ["Ga", 0.3333, 0.6667, 0.4934], ["Ga", 0.3333, 0.1667, 0.4934], ["Ga", 0.5, 0.5, 0.4934], ["Ga", 0.6667, 0.8333, 0.4934], ["Ga", 0.5, 0.0, 0.4934], ["Ga", 0.6667, 0.3333, 0.4934], ["Ga", 0.8333, 0.6667, 0.4934], ["Ga", 0.8333, 0.1667, 0.4934], ["N", 0.1667, 0.6667, 0.4796], ["N", 0.3333, 1.0, 0.4796], ["N", 0.1667, 0.1667, 0.4796], ["N", 0.3333, 0.5, 0.4796], ["N", 0.5, 0.8333, 0.4796], ["N", 0.5, 0.3333, 0.4796], ["N", 0.6667, 0.6667, 0.4796], ["N", 0.8333, 1.0, 0.4796], ["N", 0.6667, 0.1667, 0.4796], ["N", 0.8333, 0.5, 0.4796], ["N", 0.0, 0.8333, 0.4796], ["N", 1.0, 0.3333, 0.4796], ["Ga", 0.1667, 0.6667, 0.4374], ["Ga", 0.3333, 1.0, 0.4374], ["Ga", 0.1667, 0.1667, 0.4374], ["Ga", 0.3333, 0.5, 0.4374], ["Ga", 0.5, 0.8333, 0.4374], ["Ga", 0.5, 0.3333, 0.4374], ["Ga", 0.6667, 0.6667, 0.4374], ["Ga", 0.8333, 1.0, 0.4374], ["Ga", 0.6667, 0.1667, 0.4374], ["Ga", 0.8333, 0.5, 0.4374], ["Ga", 0.0, 0.8333, 0.4374], ["Ga", 1.0, 0.3333, 0.4374], ["N", 0.0, 0.5, 0.4236], ["N", 0.1667, 0.8333, 0.4236], ["N", 0.0, 0.0, 0.4236], ["N", 0.1667, 0.3333, 0.4236], ["N", 0.3333, 0.6667, 0.4236], ["N", 0.3333, 0.1667, 0.4236], ["N", 0.5, 0.5, 0.4236], ["N", 0.6667, 0.8333, 0.4236], ["N", 0.5, 0.0, 0.4236], ["N", 0.6667, 0.3333, 0.4236], ["N", 0.8333, 0.6667, 0.4236], ["N", 0.8333, 0.1667, 0.4236], ["Ga", 0.0, 0.5, 0.3813], ["Ga", 0.1667, 0.8333, 0.3813], ["Ga", 0.0, 0.0, 0.3813], ["Ga", 0.1667, 0.3333, 0.3813], ["Ga", 0.3333, 0.6667, 0.3813], ["Ga", 0.3333, 0.1667, 0.3813], ["Ga", 0.5, 0.5, 0.3813], ["Ga", 0.6667, 0.8333, 0.3813], ["Ga", 0.5, 0.0, 0.3813], ["Ga", 0.6667, 0.3333, 0.3813], ["Ga", 0.8333, 0.6667, 0.3813], ["Ga", 0.8333, 0.1667, 0.3813], ["N", 0.1667, 0.6667, 0.3675], ["N", 0.3333, 1.0, 0.3675], ["N", 0.1667, 0.1667, 0.3675], ["N", 0.3333, 0.5, 0.3675], ["N", 0.5, 0.8333, 0.3675], ["N", 0.5, 0.3333, 0.3675], ["N", 0.6667, 0.6667, 0.3675], ["N", 0.8333, 1.0, 0.3675], ["N", 0.6667, 0.1667, 0.3675], ["N", 0.8333, 0.5, 0.3675], ["N", 0.0, 0.8333, 0.3675], ["N", 1.0, 0.3333, 0.3675], ["H", 0.3333, 1.0, 0.3455], ["H", 0.1667, 0.1667, 0.3455], ["H", 0.3333, 0.5, 0.3455], ["H", 0.5, 0.8333, 0.3455], ["H", 0.6667, 0.6667, 0.3455], ["H", 0.6667, 0.1667, 0.3455], ["H", 0.8333, 0.5, 0.3455], ["H", 0.0, 0.8333, 0.3455], ["H", 1.0, 0.3333, 0.3455], ["Ga", 0.999, 0.5016, 0.9986], ["Ga", 0.163, 0.8336, 0.0021], ["Ga", 0.9831, 0.9918, 0.9961], ["Ga", 0.1645, 0.3352, 0.9996], ["Ga", 0.3301, 0.6694, 0.0011], ["Ga", 0.3225, 0.1672, 0.9966], ["Ga", 0.5106, 0.5096, 0.0019], ["Ga", 0.6591, 0.8358, 0.0015], ["Ga", 0.5058, 0.0075, 0.9981], ["Ga", 0.6541, 0.3271, 0.0006], ["Ga", 0.8128, 0.6546, 0.0004], ["Ga", 0.8351, 0.1761, 0.0039], ["N", 0.163, 0.6672, 0.0155], ["N", 0.3347, 0.0068, 0.0115], ["N", 0.1531, 0.1586, 0.012], ["N", 0.3373, 0.5038, 0.0127], ["N", 0.4948, 0.8379, 0.0141], ["N", 0.4871, 0.3319, 0.0142], ["N", 0.6655, 0.6766, 0.017], ["N", 0.8284, 0.0025, 0.0137], ["N", 0.6627, 0.1693, 0.0157], ["N", 0.8267, 0.4952, 0.0125], ["N", 0.9876, 0.8273, 0.0115], ["N", 0.0057, 0.3424, 0.015], ["Ga", 0.166, 0.6661, 0.0565], ["Ga", 0.335, 0.0024, 0.0549], ["Ga", 0.1647, 0.165, 0.0547], ["Ga", 0.334, 0.5005, 0.0556], ["Ga", 0.4993, 0.8344, 0.056], ["Ga", 0.4974, 0.3324, 0.056], ["Ga", 0.6668, 0.6679, 0.0577], ["Ga", 0.8336, 0.9999, 0.0559], ["Ga", 0.6653, 0.1666, 0.0568], ["Ga", 0.8332, 0.4991, 0.0554], ["Ga", 0.9978, 0.833, 0.0551], ["Ga", 0.0019, 0.3357, 0.0565], ["N", 0.0, 0.5, 0.0699], ["N", 0.1667, 0.8333, 0.0699], ["N", 0.0, 0.0, 0.0699], ["N", 0.1667, 0.3333, 0.0699], ["N", 0.3333, 0.6667, 0.0699], ["N", 0.3333, 0.1667, 0.0699], ["N", 0.5, 0.5, 0.0699], ["N", 0.6667, 0.8333, 0.0699], ["N", 0.5, 0.0, 0.0699], ["N", 0.6667, 0.3333, 0.0699], ["N", 0.8333, 0.6667, 0.0699], ["N", 0.8333, 0.1667, 0.0699], ["Ga", 0.0, 0.5, 0.1121], ["Ga", 0.1667, 0.8333, 0.1121], ["Ga", 0.0, 0.0, 0.1121], ["Ga", 0.1667, 0.3333, 0.1121], ["Ga", 0.3333, 0.6667, 0.1121], ["Ga", 0.3333, 0.1667, 0.1121], ["Ga", 0.5, 0.5, 0.1121], ["Ga", 0.6667, 0.8333, 0.1121], ["Ga", 0.5, 0.0, 0.1121], ["Ga", 0.6667, 0.3333, 0.1121], ["Ga", 0.8333, 0.6667, 0.1121], ["Ga", 0.8333, 0.1667, 0.1121], ["N", 0.1667, 0.6667, 0.1259], ["N", 0.3333, 1.0, 0.1259], ["N", 0.1667, 0.1667, 0.1259], ["N", 0.3333, 0.5, 0.1259], ["N", 0.5, 0.8333, 0.1259], ["N", 0.5, 0.3333, 0.1259], ["N", 0.6667, 0.6667, 0.1259], ["N", 0.8333, 1.0, 0.1259], ["N", 0.6667, 0.1667, 0.1259], ["N", 0.8333, 0.5, 0.1259], ["N", 0.0, 0.8333, 0.1259], ["N", 1.0, 0.3333, 0.1259], ["Ga", 0.1667, 0.6667, 0.1682], ["Ga", 0.3333, 1.0, 0.1682], ["Ga", 0.1667, 0.1667, 0.1682], ["Ga", 0.3333, 0.5, 0.1682], ["Ga", 0.5, 0.8333, 0.1682], ["Ga", 0.5, 0.3333, 0.1682], ["Ga", 0.6667, 0.6667, 0.1682], ["Ga", 0.8333, 1.0, 0.1682], ["Ga", 0.6667, 0.1667, 0.1682], ["Ga", 0.8333, 0.5, 0.1682], ["Ga", 0.0, 0.8333, 0.1682], ["Ga", 1.0, 0.3333, 0.1682], ["N", 0.0, 0.5, 0.182], ["N", 0.1667, 0.8333, 0.182], ["N", 0.0, 0.0, 0.182], ["N", 0.1667, 0.3333, 0.182], ["N", 0.3333, 0.6667, 0.182], ["N", 0.3333, 0.1667, 0.182], ["N", 0.5, 0.5, 0.182], ["N", 0.6667, 0.8333, 0.182], ["N", 0.5, 0.0, 0.182], ["N", 0.6667, 0.3333, 0.182], ["N", 0.8333, 0.6667, 0.182], ["N", 0.8333, 0.1667, 0.182], ["Ga", 0.0, 0.5, 0.2242], ["Ga", 0.1667, 0.8333, 0.2242], ["Ga", 0.0, 0.0, 0.2242], ["Ga", 0.1667, 0.3333, 0.2242], ["Ga", 0.3333, 0.6667, 0.2242], ["Ga", 0.3333, 0.1667, 0.2242], ["Ga", 0.5, 0.5, 0.2242], ["Ga", 0.6667, 0.8333, 0.2242], ["Ga", 0.5, 0.0, 0.2242], ["Ga", 0.6667, 0.3333, 0.2242], ["Ga", 0.8333, 0.6667, 0.2242], ["Ga", 0.8333, 0.1667, 0.2242], ["N", 0.1667, 0.6667, 0.238], ["N", 0.3333, 1.0, 0.238], ["N", 0.1667, 0.1667, 0.238], ["N", 0.3333, 0.5, 0.238], ["N", 0.5, 0.8333, 0.238], ["N", 0.5, 0.3333, 0.238], ["N", 0.6667, 0.6667, 0.238], ["N", 0.8333, 1.0, 0.238], ["N", 0.6667, 0.1667, 0.238], ["N", 0.8333, 0.5, 0.238], ["N", 0.0, 0.8333, 0.238], ["N", 1.0, 0.3333, 0.238], ["H", 0.3333, 1.0, 0.26], ["H", 0.1667, 0.1667, 0.26], ["H", 0.3333, 0.5, 0.26], ["H", 0.5, 0.8333, 0.26], ["H", 0.6667, 0.6667, 0.26], ["H", 0.6667, 0.1667, 0.26], ["H", 0.8333, 0.5, 0.26], ["H", 0.0, 0.8333, 0.26], ["H", 1.0, 0.3333, 0.26], ["O", 0.4231, 0.0182, 0.6614], ["O", 0.9741, 0.6089, 0.6991], ["O", 0.7814, 0.9068, 0.808], ["O", 0.8766, 0.5033, 0.8873], ["O", 0.7947, 0.9538, 0.6672], ["O", 0.7511, 0.625, 0.7934], ["Si", 0.2178, 0.4752, 0.8321], ["Si", 0.1098, 0.2646, 0.8799], ["O", 0.2226, 0.0302, 0.6895], ["O", 0.6218, 0.0134, 0.642], ["O", 0.9984, 0.7777, 0.9072], ["O", 0.2009, 0.2671, 0.9083], ["Si", 0.5426, 0.1001, 0.8795], ["Si", 0.2645, 0.2942, 0.9412], ["O", 0.2699, 0.2393, 0.7195], ["O", 0.4323, 0.4126, 0.9416], ["O", 0.0481, 0.7105, 0.8546], ["Si", 0.3474, 0.1632, 0.7065], ["O", 0.8907, 0.2474, 0.7853], ["O", 0.0348, 0.3222, 0.6918], ["O", 0.6418, 0.1505, 0.6931], ["O", 0.1522, 0.3133, 0.6437], ["O", 0.3472, 0.7648, 0.6396], ["O", 0.834, 0.1537, 0.8386], ["O", 0.4527, 0.9053, 0.7399], ["O", 0.1783, 0.9675, 0.8291], ["O", 0.949, 0.2148, 0.8903], ["O", 0.5695, 0.0322, 0.9595], ["O", 0.023, 0.7442, 0.7987], ["O", 0.8457, 0.2261, 0.9667], ["Si", 0.5455, 0.4439, 0.6782], ["Si", 0.1257, 0.8012, 0.8265], ["Si", 0.9791, 0.4144, 0.7851], ["Si", 0.4476, 0.5567, 0.7294], ["O", 0.2433, 0.2073, 0.778], ["Si", 0.9848, 0.193, 0.7141], ["O", 0.0016, 0.0658, 0.7015], ["O", 0.9211, 0.9408, 0.9567], ["Pr", 0.9862, 0.1049, 0.8116], ["O", 0.8246, 0.1335, 0.7226], ["O", 0.7426, 0.2568, 0.9207], ["Si", 0.8679, 0.6407, 0.6794], ["O", 0.7545, 0.0233, 0.9285], ["Si", 0.7229, 0.1399, 0.9446], ["O", 0.6353, 0.2657, 0.6424], ["O", 0.5474, 0.6701, 0.8], ["Si", 0.3107, 0.8509, 0.6614], ["O", 0.3468, 0.6277, 0.8339], ["Si", 0.9369, 0.527, 0.7302], ["O", 0.2709, 0.3809, 0.8156], ["O", 0.2652, 0.7953, 0.8206], ["Si", 0.8854, 0.6149, 0.7852], ["Si", 0.2278, 0.2813, 0.7488], ["O", 0.4473, 0.0492, 0.7871], ["Si", 0.3844, 0.7871, 0.8393], ["O", 0.03, 0.9863, 0.6488], ["Si", 0.5983, 0.5819, 0.7818], ["O", 0.1678, 0.4186, 0.8645], ["O", 0.5273, 0.4659, 0.645], ["Si", 0.6318, 0.8862, 0.6603], ["O", 0.2814, 0.0973, 0.8788], ["O", 0.66, 0.448, 0.9164], ["O", 0.4765, 0.2784, 0.6878], ["O", 0.8655, 0.4637, 0.7957], ["Pr", 0.66, 0.1604, 0.8098], ["O", 0.3844, 0.2251, 0.8265], ["O", 0.5028, 0.4151, 0.788], ["Si", 0.1727, 0.6847, 0.9499], ["Si", 0.8211, 0.0964, 0.8714], ["O", 0.0527, 0.4885, 0.6451], ["Si", 0.3166, 0.0866, 0.8467], ["O", 0.0659, 0.2348, 0.745], ["O", 0.659, 0.5567, 0.9699], ["O", 0.6376, 0.2715, 0.8742], ["O", 0.6572, 0.0457, 0.8783], ["O", 0.89, 0.6501, 0.645], ["Si", 0.5846, 0.4245, 0.9473], ["O", 0.8463, 0.9621, 0.8705], ["O", 0.1003, 0.1665, 0.8534], ["Si", 0.1923, 0.0201, 0.6558], ["O", 0.5371, 0.8823, 0.8218], ["Si", 0.773, 0.893, 0.9408], ["O", 0.8959, 0.7956, 0.6897], ["O", 0.0304, 0.5487, 0.9601], ["O", 0.8124, 0.3738, 0.7216], ["O", 0.1766, 0.8267, 0.963], ["O", 0.4554, 0.0611, 0.8482], ["Si", 0.5909, 0.1293, 0.6605], ["Pr", 0.4625, 0.8226, 0.9185], ["Si", 0.6311, 0.8033, 0.8213], ["O", 0.1802, 0.8663, 0.6459], ["O", 0.5946, 0.7596, 0.6391], ["O", 0.5914, 0.6127, 0.7477], ["O", 0.2204, 0.7338, 0.9173], ["Si", 0.4194, 0.807, 0.7125], ["O", 0.2879, 0.7955, 0.6941], ["Si", 0.4702, 0.0473, 0.7538], ["O", 0.1771, 0.3426, 0.9606], ["Si", 0.7538, 0.7955, 0.877], ["O", 0.878, 0.2176, 0.6446], ["O", 0.7091, 0.5239, 0.6873], ["Si", 0.0299, 0.3387, 0.6564], ["Si", 0.7363, 0.3733, 0.9006], ["O", 0.398, 0.8144, 0.8726], ["O", 0.3, 0.1539, 0.6393], ["O", 0.2655, 0.1569, 0.956], ["Si", 0.9245, 0.9435, 0.6784], ["O", 0.1005, 0.4692, 0.8096], ["O", 0.8919, 0.6185, 0.7502], ["Si", 0.9374, 0.6709, 0.8813], ["O", 0.3904, 0.0993, 0.7326], ["O", 0.6406, 0.8087, 0.9621], ["Pr", 0.2059, 0.9626, 0.9188], ["O", 0.5845, 0.2946, 0.9633], ["O", 0.454, 0.0338, 0.908], ["Si", 0.3555, 0.3109, 0.803], ["O", 0.8128, 0.6946, 0.8678], ["O", 0.6235, 0.7473, 0.8546], ["O", 0.3153, 0.6853, 0.9619], ["O", 0.0338, 0.4931, 0.7529], ["O", 0.4676, 0.5055, 0.6984], ["O", 0.7189, 0.7887, 0.9116], ["O", 0.5484, 0.8602, 0.6899], ["Si", 0.7325, 0.2082, 0.7221], ["O", 0.3887, 0.6605, 0.7242], ["O", 0.326, 0.4465, 0.7509], ["O", 0.6386, 0.1622, 0.7511]]}, "structure_after_r2scan": {"lattice_angstrom": [[9.567, 5.524, 0.0], [-9.567, 5.524, 0.0], [0.0, 0.0, 46.337]], "sites_fractional": [["Ga", 0.0029, 0.4924, 0.6076], ["Ga", 0.1694, 0.8295, 0.6037], ["Ga", 0.0015, 0.9987, 0.6044], ["Ga", 0.1704, 0.3317, 0.6055], ["Ga", 0.3359, 0.6714, 0.6052], ["Ga", 0.3357, 0.1654, 0.6025], ["Ga", 0.5037, 0.4956, 0.6077], ["Ga", 0.6625, 0.819, 0.6035], ["Ga", 0.5111, 0.9931, 0.6024], ["Ga", 0.6626, 0.3218, 0.6055], ["Ga", 0.8378, 0.6571, 0.6079], ["Ga", 0.8405, 0.1694, 0.6069], ["N", 0.1633, 0.6618, 0.5915], ["N", 0.3405, 0.9958, 0.5919], ["N", 0.1651, 0.1631, 0.5904], ["N", 0.3394, 0.5033, 0.5936], ["N", 0.5034, 0.8281, 0.5888], ["N", 0.5015, 0.3306, 0.591], ["N", 0.6732, 0.6578, 0.5922], ["N", 0.8323, 0.9945, 0.5938], ["N", 0.673, 0.1623, 0.5906], ["N", 0.8335, 0.49, 0.5933], ["N", 0.0017, 0.8311, 0.5927], ["N", 0.0046, 0.3313, 0.5904], ["Ga", 0.1654, 0.6648, 0.5495], ["Ga", 0.3345, 0.9995, 0.5491], ["Ga", 0.1658, 0.1669, 0.5488], ["Ga", 0.3344, 0.5006, 0.5505], ["Ga", 0.5, 0.8325, 0.548], ["Ga", 0.5011, 0.3341, 0.5493], ["Ga", 0.6676, 0.6643, 0.5499], ["Ga", 0.8331, 0.0003, 0.5501], ["Ga", 0.6685, 0.1671, 0.5491], ["Ga", 0.8338, 0.4984, 0.5506], ["Ga", 0.9993, 0.8325, 0.5497], ["Ga", 0.0005, 0.3336, 0.5495], ["N", 0.0, 0.5, 0.5357], ["N", 0.1667, 0.8333, 0.5357], ["N", 0.0, 0.0, 0.5357], ["N", 0.1667, 0.3333, 0.5357], ["N", 0.3333, 0.6667, 0.5357], ["N", 0.3333, 0.1667, 0.5357], ["N", 0.5, 0.5, 0.5357], ["N", 0.6667, 0.8333, 0.5357], ["N", 0.5, 0.0, 0.5357], ["N", 0.6667, 0.3333, 0.5357], ["N", 0.8333, 0.6667, 0.5357], ["N", 0.8333, 0.1667, 0.5357], ["Ga", 0.0, 0.5, 0.4934], ["Ga", 0.1667, 0.8333, 0.4934], ["Ga", 0.0, 0.0, 0.4934], ["Ga", 0.1667, 0.3333, 0.4934], ["Ga", 0.3333, 0.6667, 0.4934], ["Ga", 0.3333, 0.1667, 0.4934], ["Ga", 0.5, 0.5, 0.4934], ["Ga", 0.6667, 0.8333, 0.4934], ["Ga", 0.5, 0.0, 0.4934], ["Ga", 0.6667, 0.3333, 0.4934], ["Ga", 0.8333, 0.6667, 0.4934], ["Ga", 0.8333, 0.1667, 0.4934], ["N", 0.1667, 0.6667, 0.4796], ["N", 0.3333, 1.0, 0.4796], ["N", 0.1667, 0.1667, 0.4796], ["N", 0.3333, 0.5, 0.4796], ["N", 0.5, 0.8333, 0.4796], ["N", 0.5, 0.3333, 0.4796], ["N", 0.6667, 0.6667, 0.4796], ["N", 0.8333, 1.0, 0.4796], ["N", 0.6667, 0.1667, 0.4796], ["N", 0.8333, 0.5, 0.4796], ["N", 0.0, 0.8333, 0.4796], ["N", 1.0, 0.3333, 0.4796], ["Ga", 0.1667, 0.6667, 0.4374], ["Ga", 0.3333, 1.0, 0.4374], ["Ga", 0.1667, 0.1667, 0.4374], ["Ga", 0.3333, 0.5, 0.4374], ["Ga", 0.5, 0.8333, 0.4374], ["Ga", 0.5, 0.3333, 0.4374], ["Ga", 0.6667, 0.6667, 0.4374], ["Ga", 0.8333, 1.0, 0.4374], ["Ga", 0.6667, 0.1667, 0.4374], ["Ga", 0.8333, 0.5, 0.4374], ["Ga", 0.0, 0.8333, 0.4374], ["Ga", 1.0, 0.3333, 0.4374], ["N", 0.0, 0.5, 0.4236], ["N", 0.1667, 0.8333, 0.4236], ["N", 0.0, 0.0, 0.4236], ["N", 0.1667, 0.3333, 0.4236], ["N", 0.3333, 0.6667, 0.4236], ["N", 0.3333, 0.1667, 0.4236], ["N", 0.5, 0.5, 0.4236], ["N", 0.6667, 0.8333, 0.4236], ["N", 0.5, 0.0, 0.4236], ["N", 0.6667, 0.3333, 0.4236], ["N", 0.8333, 0.6667, 0.4236], ["N", 0.8333, 0.1667, 0.4236], ["Ga", 0.0, 0.5, 0.3813], ["Ga", 0.1667, 0.8333, 0.3813], ["Ga", 0.0, 0.0, 0.3813], ["Ga", 0.1667, 0.3333, 0.3813], ["Ga", 0.3333, 0.6667, 0.3813], ["Ga", 0.3333, 0.1667, 0.3813], ["Ga", 0.5, 0.5, 0.3813], ["Ga", 0.6667, 0.8333, 0.3813], ["Ga", 0.5, 0.0, 0.3813], ["Ga", 0.6667, 0.3333, 0.3813], ["Ga", 0.8333, 0.6667, 0.3813], ["Ga", 0.8333, 0.1667, 0.3813], ["N", 0.1667, 0.6667, 0.3675], ["N", 0.3333, 1.0, 0.3675], ["N", 0.1667, 0.1667, 0.3675], ["N", 0.3333, 0.5, 0.3675], ["N", 0.5, 0.8333, 0.3675], ["N", 0.5, 0.3333, 0.3675], ["N", 0.6667, 0.6667, 0.3675], ["N", 0.8333, 1.0, 0.3675], ["N", 0.6667, 0.1667, 0.3675], ["N", 0.8333, 0.5, 0.3675], ["N", 0.0, 0.8333, 0.3675], ["N", 1.0, 0.3333, 0.3675], ["H", 0.3333, 1.0, 0.3455], ["H", 0.1667, 0.1667, 0.3455], ["H", 0.3333, 0.5, 0.3455], ["H", 0.5, 0.8333, 0.3455], ["H", 0.6667, 0.6667, 0.3455], ["H", 0.6667, 0.1667, 0.3455], ["H", 0.8333, 0.5, 0.3455], ["H", 0.0, 0.8333, 0.3455], ["H", 1.0, 0.3333, 0.3455], ["Ga", 0.0001, 0.5027, 0.9983], ["Ga", 0.1642, 0.8351, 0.0022], ["Ga", 0.9842, 0.9927, 0.9964], ["Ga", 0.1659, 0.3357, 0.9997], ["Ga", 0.3313, 0.6707, 0.0011], ["Ga", 0.3231, 0.1675, 0.9966], ["Ga", 0.5118, 0.5107, 0.0017], ["Ga", 0.6598, 0.8363, 0.0015], ["Ga", 0.5073, 0.0085, 0.9984], ["Ga", 0.6553, 0.328, 0.0006], ["Ga", 0.8145, 0.6563, 0.0002], ["Ga", 0.836, 0.1775, 0.0042], ["N", 0.1642, 0.6684, 0.0154], ["N", 0.3361, 0.0081, 0.0118], ["N", 0.1547, 0.1594, 0.0121], ["N", 0.3385, 0.505, 0.0127], ["N", 0.496, 0.8388, 0.0142], ["N", 0.4881, 0.3329, 0.0141], ["N", 0.6668, 0.6775, 0.0169], ["N", 0.8291, 0.0037, 0.0137], ["N", 0.6635, 0.1703, 0.0159], ["N", 0.828, 0.4965, 0.0124], ["N", 0.9892, 0.8288, 0.0118], ["N", 0.0075, 0.344, 0.015], ["Ga", 0.166, 0.6662, 0.0564], ["Ga", 0.3353, 0.0027, 0.0549], ["Ga", 0.1649, 0.1651, 0.0547], ["Ga", 0.3342, 0.5007, 0.0555], ["Ga", 0.4994, 0.8345, 0.056], ["Ga", 0.4974, 0.3324, 0.0559], ["Ga", 0.6669, 0.6681, 0.0576], ["Ga", 0.8335, 0.0, 0.0559], ["Ga", 0.6653, 0.1667, 0.0569], ["Ga", 0.8333, 0.4992, 0.0553], ["Ga", 0.9977, 0.833, 0.0551], ["Ga", 0.0023, 0.3362, 0.0564], ["N", 0.0, 0.5, 0.0699], ["N", 0.1667, 0.8333, 0.0699], ["N", 0.0, 0.0, 0.0699], ["N", 0.1667, 0.3333, 0.0699], ["N", 0.3333, 0.6667, 0.0699], ["N", 0.3333, 0.1667, 0.0699], ["N", 0.5, 0.5, 0.0699], ["N", 0.6667, 0.8333, 0.0699], ["N", 0.5, 0.0, 0.0699], ["N", 0.6667, 0.3333, 0.0699], ["N", 0.8333, 0.6667, 0.0699], ["N", 0.8333, 0.1667, 0.0699], ["Ga", 0.0, 0.5, 0.1121], ["Ga", 0.1667, 0.8333, 0.1121], ["Ga", 0.0, 0.0, 0.1121], ["Ga", 0.1667, 0.3333, 0.1121], ["Ga", 0.3333, 0.6667, 0.1121], ["Ga", 0.3333, 0.1667, 0.1121], ["Ga", 0.5, 0.5, 0.1121], ["Ga", 0.6667, 0.8333, 0.1121], ["Ga", 0.5, 0.0, 0.1121], ["Ga", 0.6667, 0.3333, 0.1121], ["Ga", 0.8333, 0.6667, 0.1121], ["Ga", 0.8333, 0.1667, 0.1121], ["N", 0.1667, 0.6667, 0.1259], ["N", 0.3333, 1.0, 0.1259], ["N", 0.1667, 0.1667, 0.1259], ["N", 0.3333, 0.5, 0.1259], ["N", 0.5, 0.8333, 0.1259], ["N", 0.5, 0.3333, 0.1259], ["N", 0.6667, 0.6667, 0.1259], ["N", 0.8333, 1.0, 0.1259], ["N", 0.6667, 0.1667, 0.1259], ["N", 0.8333, 0.5, 0.1259], ["N", 0.0, 0.8333, 0.1259], ["N", 1.0, 0.3333, 0.1259], ["Ga", 0.1667, 0.6667, 0.1682], ["Ga", 0.3333, 1.0, 0.1682], ["Ga", 0.1667, 0.1667, 0.1682], ["Ga", 0.3333, 0.5, 0.1682], ["Ga", 0.5, 0.8333, 0.1682], ["Ga", 0.5, 0.3333, 0.1682], ["Ga", 0.6667, 0.6667, 0.1682], ["Ga", 0.8333, 1.0, 0.1682], ["Ga", 0.6667, 0.1667, 0.1682], ["Ga", 0.8333, 0.5, 0.1682], ["Ga", 0.0, 0.8333, 0.1682], ["Ga", 1.0, 0.3333, 0.1682], ["N", 0.0, 0.5, 0.182], ["N", 0.1667, 0.8333, 0.182], ["N", 0.0, 0.0, 0.182], ["N", 0.1667, 0.3333, 0.182], ["N", 0.3333, 0.6667, 0.182], ["N", 0.3333, 0.1667, 0.182], ["N", 0.5, 0.5, 0.182], ["N", 0.6667, 0.8333, 0.182], ["N", 0.5, 0.0, 0.182], ["N", 0.6667, 0.3333, 0.182], ["N", 0.8333, 0.6667, 0.182], ["N", 0.8333, 0.1667, 0.182], ["Ga", 0.0, 0.5, 0.2242], ["Ga", 0.1667, 0.8333, 0.2242], ["Ga", 0.0, 0.0, 0.2242], ["Ga", 0.1667, 0.3333, 0.2242], ["Ga", 0.3333, 0.6667, 0.2242], ["Ga", 0.3333, 0.1667, 0.2242], ["Ga", 0.5, 0.5, 0.2242], ["Ga", 0.6667, 0.8333, 0.2242], ["Ga", 0.5, 0.0, 0.2242], ["Ga", 0.6667, 0.3333, 0.2242], ["Ga", 0.8333, 0.6667, 0.2242], ["Ga", 0.8333, 0.1667, 0.2242], ["N", 0.1667, 0.6667, 0.238], ["N", 0.3333, 1.0, 0.238], ["N", 0.1667, 0.1667, 0.238], ["N", 0.3333, 0.5, 0.238], ["N", 0.5, 0.8333, 0.238], ["N", 0.5, 0.3333, 0.238], ["N", 0.6667, 0.6667, 0.238], ["N", 0.8333, 1.0, 0.238], ["N", 0.6667, 0.1667, 0.238], ["N", 0.8333, 0.5, 0.238], ["N", 0.0, 0.8333, 0.238], ["N", 1.0, 0.3333, 0.238], ["H", 0.3333, 1.0, 0.26], ["H", 0.1667, 0.1667, 0.26], ["H", 0.3333, 0.5, 0.26], ["H", 0.5, 0.8333, 0.26], ["H", 0.6667, 0.6667, 0.26], ["H", 0.6667, 0.1667, 0.26], ["H", 0.8333, 0.5, 0.26], ["H", 0.0, 0.8333, 0.26], ["H", 1.0, 0.3333, 0.26], ["O", 0.4135, 0.0101, 0.6662], ["O", 0.9559, 0.59, 0.6988], ["O", 0.7812, 0.9191, 0.8066], ["O", 0.8805, 0.509, 0.888], ["O", 0.7814, 0.9447, 0.6718], ["O", 0.7628, 0.6263, 0.7932], ["Si", 0.2281, 0.4701, 0.8314], ["Si", 0.1137, 0.2719, 0.8792], ["O", 0.2119, 0.029, 0.6911], ["O", 0.6148, 0.0131, 0.644], ["O", 0.0044, 0.7862, 0.9065], ["O", 0.2018, 0.272, 0.908], ["Si", 0.55, 0.102, 0.8804], ["Si", 0.264, 0.293, 0.9408], ["O", 0.2578, 0.2409, 0.7207], ["O", 0.4321, 0.4099, 0.9419], ["O", 0.0435, 0.7135, 0.8536], ["Si", 0.3363, 0.1663, 0.7073], ["O", 0.8668, 0.2494, 0.7848], ["O", 0.0328, 0.3199, 0.6928], ["O", 0.6427, 0.1606, 0.6941], ["O", 0.1568, 0.3222, 0.6445], ["O", 0.3458, 0.7731, 0.638], ["O", 0.8323, 0.1572, 0.8389], ["O", 0.4082, 0.8948, 0.7386], ["O", 0.1842, 0.9806, 0.8334], ["O", 0.9534, 0.2216, 0.8901], ["O", 0.572, 0.0341, 0.96], ["O", 0.0348, 0.7777, 0.7986], ["O", 0.8446, 0.2334, 0.9676], ["Si", 0.5333, 0.4438, 0.6785], ["Si", 0.13, 0.817, 0.8276], ["Si", 0.9819, 0.412, 0.7845], ["Si", 0.4496, 0.5591, 0.7311], ["O", 0.243, 0.2166, 0.7807], ["Si", 0.9819, 0.1945, 0.7161], ["O", 0.9917, 0.0609, 0.7046], ["O", 0.9191, 0.9392, 0.9574], ["Pr", 0.9841, 0.126, 0.8096], ["O", 0.8233, 0.1413, 0.7246], ["O", 0.7466, 0.262, 0.9211], ["Si", 0.8569, 0.6346, 0.6801], ["O", 0.7595, 0.029, 0.9296], ["Si", 0.7249, 0.1447, 0.9449], ["O", 0.6179, 0.256, 0.6426], ["O", 0.5571, 0.669, 0.8002], ["Si", 0.3013, 0.8441, 0.662], ["O", 0.3353, 0.6301, 0.8292], ["Si", 0.9311, 0.5219, 0.7311], ["O", 0.3163, 0.3992, 0.821], ["O", 0.2671, 0.8075, 0.8222], ["Si", 0.9083, 0.6359, 0.7858], ["Si", 0.2259, 0.2862, 0.751], ["O", 0.424, 0.04, 0.7873], ["Si", 0.3824, 0.7865, 0.8391], ["O", 0.0193, 0.9828, 0.651], ["Si", 0.6093, 0.5818, 0.7818], ["O", 0.1761, 0.4284, 0.8644], ["O", 0.5133, 0.4662, 0.6455], ["Si", 0.623, 0.8847, 0.662], ["O", 0.3051, 0.1219, 0.8805], ["O", 0.6622, 0.4506, 0.9166], ["O", 0.4621, 0.278, 0.6876], ["O", 0.9139, 0.501, 0.7985], ["Pr", 0.6418, 0.1314, 0.8091], ["O", 0.4067, 0.2263, 0.8259], ["O", 0.5153, 0.4132, 0.7866], ["Si", 0.1771, 0.6912, 0.9498], ["Si", 0.8266, 0.1007, 0.8713], ["O", 0.0394, 0.4817, 0.646], ["Si", 0.3299, 0.0973, 0.8485], ["O", 0.0622, 0.2378, 0.7477], ["O", 0.6593, 0.5569, 0.9699], ["O", 0.64, 0.2727, 0.8749], ["O", 0.6632, 0.0466, 0.8797], ["O", 0.8792, 0.6488, 0.6458], ["Si", 0.5857, 0.425, 0.9472], ["O", 0.8534, 0.9673, 0.8715], ["O", 0.1029, 0.1776, 0.8518], ["Si", 0.1812, 0.0138, 0.6573], ["O", 0.5346, 0.8798, 0.8208], ["Si", 0.7734, 0.8952, 0.941], ["O", 0.8926, 0.7911, 0.6917], ["O", 0.0358, 0.5541, 0.96], ["O", 0.7895, 0.3713, 0.7285], ["O", 0.1797, 0.8321, 0.9632], ["O", 0.46, 0.0572, 0.8496], ["Si", 0.5795, 0.1255, 0.6624], ["Pr", 0.4695, 0.8269, 0.9195], ["Si", 0.6355, 0.8071, 0.8203], ["O", 0.1717, 0.8622, 0.6472], ["O", 0.5903, 0.7618, 0.6401], ["O", 0.597, 0.6126, 0.7478], ["O", 0.2272, 0.7442, 0.9174], ["Si", 0.4001, 0.7968, 0.7128], ["O", 0.2663, 0.7662, 0.6927], ["Si", 0.4487, 0.0401, 0.7542], ["O", 0.1787, 0.3415, 0.9608], ["Si", 0.7553, 0.8006, 0.877], ["O", 0.88, 0.2077, 0.6453], ["O", 0.6967, 0.5214, 0.6877], ["Si", 0.0276, 0.3361, 0.6573], ["Si", 0.7397, 0.3774, 0.9006], ["O", 0.405, 0.805, 0.8725], ["O", 0.2898, 0.1437, 0.6401], ["O", 0.2631, 0.1538, 0.9554], ["Si", 0.9161, 0.939, 0.6811], ["O", 0.1053, 0.4192, 0.8058], ["O", 0.9146, 0.6336, 0.7508], ["Si", 0.9388, 0.6759, 0.8812], ["O", 0.3905, 0.1171, 0.7339], ["O", 0.6397, 0.8098, 0.9621], ["Pr", 0.216, 0.9668, 0.9185], ["O", 0.5864, 0.2956, 0.9633], ["O", 0.46, 0.0328, 0.9087], ["Si", 0.3725, 0.3144, 0.8039], ["O", 0.8097, 0.6949, 0.869], ["O", 0.6298, 0.7559, 0.8536], ["O", 0.3195, 0.691, 0.9619], ["O", 0.0314, 0.4823, 0.7514], ["O", 0.4589, 0.5064, 0.6994], ["O", 0.7146, 0.7927, 0.9115], ["O", 0.5328, 0.8582, 0.6908], ["Si", 0.7225, 0.2064, 0.7246], ["O", 0.3932, 0.6657, 0.7277], ["O", 0.3294, 0.45, 0.7531], ["O", 0.6205, 0.1344, 0.7519]]}, "definitions": "The barrier for holes is the channel's valence edge less the insulator's, and that for electrons is the insulator's conduction edge less the channel's. By our own rule, the glass's valence edge passes over one filled level for every 20 anions, which in oxides usually puts it 0.2 to 0.7 eV under the highest, and with nitrogen can put it further. Its conduction edge passes over up to as many empty levels that are spread over fewer than ten atoms.", "run_times": ["r²SCAN and HSE06 on the channel's crystal in our DFT code (4 atoms): 11 s on 16 vCPUs (Intel Xeon).", "melt, quench and vibrations of the glass with PET-MAD, 6 runs (115 atoms): 2,128 to 2,393 s each on 4 vCPUs (AMD EPYC).", "r²SCAN relaxation of the glass in our DFT code, 6 runs (115 atoms): 228 to 1,319 s each on 16 vCPUs (Intel Xeon).", "levels of the glass in our DFT code, once with HSE06 and twice with dielectric-dependent PBE0, 6 runs (115 atoms): 410 to 557 s each on 16 vCPUs (Intel Xeon).", "melt and quench of the insulator on the channel with PET-MAD, 10 runs (295 atoms): 1,626 to 1,943 s each on 16 vCPUs (AMD EPYC, Intel Xeon).", "r²SCAN relaxation of the stack in our DFT code, 10 runs (385 atoms): 667 to 1,728 s each on 16 vCPUs (Intel Xeon)."]}